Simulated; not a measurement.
{"formula": "AcMnTeO6", "space_group": "Cc", "property": "Bader charges", "method": {"name": "r²SCAN+U (U = 1.7 eV on Mn), with Bader's analysis of the density", "program": "our DFT code", "known_error": "In our tests on over 100 crystals, our DFT code's and VASP's mean charges of an element differed by 0.01 e in the median, and by about 0.3 e at most, in perchlorates, where our DFT code's match a calculation with all the electrons."}, "notes": ["Sites are numbered by element in the order of the structure's list, and are given only where an element's atoms differ by 0.05 e or more.", "A Bader charge is not an oxidation state: in a salt it's usually smaller, and in an alloy it also counts how the atoms share the space.", "Our own script averages the atoms' charges, and gives any maximum of the density on a bond between two like atoms of a non-metal or metalloid to those atoms.", "The values leave out spin–orbit coupling.", "The remaining notes are on the crystal's structure and ground state.", "In our tests on oxides, the gap in r²SCAN with a U missed measured ones by 0.5 eV on average, and was about as often too wide as too narrow.", "r²SCAN+U can choose the wrong magnetic order, or give one to a crystal that really has none."], "caution": "The crystal's structure or ground state is in some doubt; see the notes after the results.", "values": {"mean_charges_e": {"Mn": 1.85, "Ac": 2.44, "Te": 3.42, "O": -1.28}, "charges_of_unlike_sites_e": {"O1": -1.32, "O2": -1.28, "O3": -1.26, "O4": -1.31, "O5": -1.26, "O6": -1.28}, "mean_basin_volumes_Å3": {"Mn": 8.0, "Ac": 22.7, "Te": 8.5, "O": 14.8}}, "structure": {"cell": {"a": 5.166, "b": 9.216, "c": 10.743, "beta": 91.03}, "sites": [["Mn", "4a", 0, 0.1645, 0], ["Ac", "4a", 0.0026, 0.4982, 0.7503], ["Te", "4a", 0.4969, 0.3325, 0.9994], ["O", "4a", 0.1126, 0.0232, 0.3869], ["O", "4a", 0.1756, 0.316, 0.4051], ["O", "4a", 0.183, 0.3046, 0.8993], ["O", "4a", 0.2864, 0.1798, 0.6096], ["O", "4a", 0.3098, 0.1918, 0.1009], ["O", "4a", 0.3677, 0.4959, 0.0938]], "relaxed_in": "r²SCAN+U (U = 1.7 eV on Mn)", "starting_structure": "a guess, made by putting other elements into another crystal's structure, and relaxing or resizing it with learned potentials"}, "ground_state": {"method": "r²SCAN+U", "program": "our DFT code", "energy_above_hull_meV_per_atom": 0, "magnetic_order": "ferromagnetic", "kind_of_order_is_decided_in_this_method": false}, "notes_on_the_results": {"notes": ["The remaining notes are on the crystal's structure and ground state.", "The magnetic order is undecided, since the lowest states are too close to rank with confidence."]}, "run_times": {"this_property": ["Our DFT code, r²SCAN+U single point with Bader charges (18 atoms, 192 k-points, spin-polarised): 2.0 min on 16 vCPUs (Intel Xeon)."]}}